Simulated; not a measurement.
{"property": "core-level binding energies and their shifts (XPS)", "surface": "bare Mo(110)", "species": "AlMe2(OiPr) (isopropoxodimethylaluminium), after a reaction on the surface. It is split into C4H10AlO (bonded to the surface's Mo) and CH3 (bonded to the surface's Mo). Within the adsorbate 1 Al–C bond opened.", "structure_from": "r²SCAN+rVV10 in our DFT code relaxed it, after a search with a learned potential. That search was for the whole adsorbate and met this product on the way, so other products may lie lower, and the barrier to it wasn't calculated. In that functional it lies at -3.39 eV from the clean slab and the free adsorbate.", "series": ["Core levels of the products of the adsorption of compounds of Al on bare Mo(110), changing the ligands", "Core levels of the products of the adsorption of AlMe2(OiPr) on the close-packed faces of bare metals, changing the metal", "Core levels of the products of the adsorption of AlMe2(OiPr) on the metals, nitrides and oxides that meet in selective deposition, changing the surface"], "slab": "The slab was cut from the bulk crystal, with 4 atomic layers. The lowest 2 are held at the bulk's places. Here its cell has 64 Mo, Al, 5 C, 13 H and O in all, on 1.12 nm², which makes 0.89 of the added species per nm².", "definition": "A binding energy is the energy that takes one electron out of that atom's core shell, with the other electrons relaxed and the nuclei held, as in the main line of an X-ray photoelectron spectrum (XPS). It counts from the Fermi level. For a shift from a gas, the clean face's work function is added. A shift is this line less the other, so that a positive one is a higher binding energy. Its initial-state part is the change in the depth of the shell's Kohn–Sham level without a hole, and its final-state part is the rest, which is negative where the hole is better screened. Satellites, multiplets and vibrations are left out.", "method": "Plane-wave PAW DFT in VASP 6.6.1, in r²SCAN, RPBE and PBEsol, all on that one structure, with a cutoff of 450 eV, real-space projectors, Gaussian smearing of 0.15 eV, a Γ-centred 3×3 mesh, and the Coulomb kernel cut off across the vacuum. The PAW files are Mo_sv, Al_GW, C, H and O. Each energy is the difference of two self-consistent total energies, with and without the hole (ΔSCF). The hole is spherical and has no spin, and the rest of the core is frozen. The runs have no spin. The electron goes to the Fermi level. Our own classical correction, for a charge and its mirror image with the calculated dipole, takes out the repulsion of the hole's periodic images. Charges are Bader's, from critic2, and count the hole's own. They're only a rough guide to a shift, since a hole makes its atom's basin swell, and the border between two atoms of one element moves easily. So a species' gain of Bader electrons overstates what the hole draws from the slab, most of all where its atom is bonded to the surface. A bond here is a distance within about 0.4 Å of the sum of two covalent radii. For H that is 0.3 Å, so a line's fragment may be named without an H that bridges to the surface.", "scale": "The calculation gives only differences, so each functional is made to match one measured line of each element, which no shift depends on: Al 2p3/2 at 72.7 eV from the Fermi level in aluminium (as given by Preobrajenski et al., 2021); O 1s at 539.9 eV in H2O gas (as given by Ozaki et al., 2016); C 1s at 290.84 eV in CH4 gas (as given by Wang and Chong, 2025); Mo 3d5/2 at 227.9 eV from the Fermi level in molybdenum (as given by the X-Ray Data Booklet).", "known_errors": "Our lab check was on faces of metals, clean and with atoms or small molecules. r²SCAN missed 19 measured shifts of the substrate's own top atoms by 0.07 eV on average, or 20% of their mean size (RPBE by 0.06 eV and PBEsol by 0.06 eV), and by 0.1 at most, and had the right sign in 15 of the 15 of 0.2 eV or more. It missed 34 binding energies by 0.20 eV on average, or 0.05% (RPBE by 0.26 eV and PBEsol by 0.27 eV), and by 0.7 at most. In a change of those from one species or surface to another it missed by 0.29 eV, or 23% of the changes' mean size. That met our own marks. It had no case like this one, with such a species on this sort of substrate, so these values' errors may be larger. The scale of Al is set in a metallic crystal, and carries over to other materials less well. On such scales r²SCAN's binding energies of gases were off from measurements by -0.1 to +0.1 eV for Sn, -1.2 to -0.3 eV for Ti, -1.1 to -0.3 eV for Cr, +0.3 to +0.4 eV for Fe and +0.2 to +0.9 eV for Co (at most 0.3%), and no other element was tested. A distance between such a line and another element's has that error too, and shifts between like compounds should be surer. On the molecules by which we chose the PAW files, r²SCAN's shifts differed on average from those of all-electron PySCF, whose whole core relaxes, by 0.15 eV for Al (6%; 6 molecules; 0.09 eV in the final-state part alone), 0.03 eV for O (2%; 8 molecules; 0.05 eV in the final-state part alone), 0.05 eV for C (1%; 10 molecules; 0.03 eV in the final-state part alone) and 0.17 eV for Mo (3%; 4 molecules; 0.04 eV in the final-state part alone). In tests on Al, Cu or Ru, a line moved by 0.02 eV on average and 0.07 at most with the holes twice as far apart, at the same coverage (6 holes, in PBEsol); by 0.01 eV on average and 0.02 at most with a finer k-mesh (6 holes, in PBEsol); by 0.04 eV on average and 0.14 at most with a cutoff of 600 eV and exact projectors (6 holes, in r²SCAN). At the top of a tall species the holes' distance moved one by 0.11 eV. No thicker slab of a metal was tested. No shift of a surface species from a free molecule was checked against measurements, and such a one also has the error of the face's vacuum level. The lines are for this coverage, and include the field of the species in the other cells. In three PBEsol tests outside metals, a quarter of the coverage moved a line by 0.14 to 0.37 eV, or 14 to 27% of the species' change to the vacuum level. A line also depends on its structure: bonds 0.02 Å shorter moved one molecule's Hf 4f by 0.22 eV.", "substrate": {"about": "Its own lines are of a hole in a supercell of 64 atoms of the bulk crystal, at the slab's calculated lattice. The scales' crystals have lattices of their own, so even a pure metal's line can differ a little from the one that sets its scale.", "binding_energy_eV": {"Mo 3d5/2": {"r²SCAN": 227.9, "RPBE": 227.9, "PBEsol": 227.9}}, "clean_face's_work_function_eV": {"r²SCAN": 4.63, "RPBE": 4.45, "PBEsol": 4.74}, "work_function_with_the_species_in_r²SCAN_eV": 3.68}, "lines": [{"line": "Al 2p3/2", "atom": "Al1", "which_is": "Al in C4H10AlO, bonded to O and C, and to 2 Mo of the surface", "atoms_like_it_with_itself": 1, "bond_lengths_ang": {"O": [1.87], "C": [1.96], "surface Mo": [2.62, 2.84]}, "height_over_the_clean_face's_outermost_heavy_atom_ang": 2.2, "binding_energy_eV": {"r²SCAN": 72.53, "RPBE": 72.59, "PBEsol": 72.6}, "shifts": [{"from": "free AlMe2(OiPr)'s Al bonded to O and 2 C", "eV": {"r²SCAN": -2.27, "RPBE": -2.3, "PBEsol": -2.03}, "initial-state_part_in_r²SCAN_eV": 1.08, "final-state_part_in_r²SCAN_eV": -3.35}], "in_r²SCAN": {"bader_charge_without_and_with_the_hole_e": [1.59, 0.86], "species'_gain_of_bader_electrons_with_the_hole": 1.56, "correction_for_the_hole's_images_already_included_eV": -0.01}}, {"line": "O 1s", "atom": "O2", "which_is": "O in C4H10AlO, bonded to C and Al, and to 2 Mo of the surface", "atoms_like_it_with_itself": 1, "bond_lengths_ang": {"C": [1.46], "Al": [1.87], "surface Mo": [2.3, 2.34]}, "height_over_the_clean_face's_outermost_heavy_atom_ang": 2.0, "binding_energy_eV": {"r²SCAN": 532.09, "RPBE": 532.06, "PBEsol": 532.25}, "shifts": [{"from": "free AlMe2(OiPr)'s O bonded to C and Al", "eV": {"r²SCAN": -0.08, "RPBE": -0.19, "PBEsol": 0.06}, "initial-state_part_in_r²SCAN_eV": 2.83, "final-state_part_in_r²SCAN_eV": -2.91}], "in_r²SCAN": {"bader_charge_without_and_with_the_hole_e": [-1.35, -0.84], "species'_gain_of_bader_electrons_with_the_hole": 0.63, "correction_for_the_hole's_images_already_included_eV": -0.01}}, {"line": "C 1s", "atom": "C3", "which_is": "C in CH3, bonded to 3 H, and to 3 Mo of the surface", "atoms_like_it_with_itself": 1, "bond_lengths_ang": {"H": [1.11, 1.12, 1.12], "surface Mo": [2.29, 2.42, 2.44]}, "height_over_the_clean_face's_outermost_heavy_atom_ang": 1.8, "binding_energy_eV": {"r²SCAN": 284.26, "RPBE": 284.32, "PBEsol": 284.37}, "shifts": [{"from": "free AlMe2(OiPr)'s C bonded to 3 H and Al", "eV": {"r²SCAN": -0.68, "RPBE": -0.8, "PBEsol": -0.57}, "initial-state_part_in_r²SCAN_eV": 2.52, "final-state_part_in_r²SCAN_eV": -3.2}], "in_r²SCAN": {"bader_charge_without_and_with_the_hole_e": [-0.59, -1.29], "species'_gain_of_bader_electrons_with_the_hole": 0.62, "correction_for_the_hole's_images_already_included_eV": 0.0}}, {"line": "C 1s", "atom": "C4", "which_is": "C in C4H10AlO, bonded to H, O and 2 C", "atoms_like_it_with_itself": 1, "bond_lengths_ang": {"H": [1.1], "O": [1.46], "C": [1.51, 1.51]}, "height_over_the_clean_face's_outermost_heavy_atom_ang": 3.1, "binding_energy_eV": {"r²SCAN": 286.73, "RPBE": 286.65, "PBEsol": 286.69}, "shifts": [{"from": "free AlMe2(OiPr)'s C bonded to H, O and 2 C", "eV": {"r²SCAN": -0.53, "RPBE": -0.7, "PBEsol": -0.51}, "initial-state_part_in_r²SCAN_eV": 1.75, "final-state_part_in_r²SCAN_eV": -2.28}], "in_r²SCAN": {"bader_charge_without_and_with_the_hole_e": [0.51, -0.61], "species'_gain_of_bader_electrons_with_the_hole": 0.61, "correction_for_the_hole's_images_already_included_eV": -0.04}}, {"line": "C 1s", "atom": "C5", "which_is": "C in C4H10AlO, bonded to 3 H and Al", "atoms_like_it_with_itself": 1, "bond_lengths_ang": {"H": [1.09, 1.09, 1.09], "Al": [1.96]}, "height_over_the_clean_face's_outermost_heavy_atom_ang": 4.1, "doubt": "With a hole in every cell the work function is under 2 eV, so the species probably draws too many electrons. In one such test, putting the holes twice as far apart cut those by 30%, and the line by 0.11 eV. The hole draws much of an electron from the slab, although it lies over 4 Å above the surface. That state may be weak in a spectrum, whose main line would then lie higher.", "binding_energy_eV": {"r²SCAN": 283.76, "RPBE": 283.83, "PBEsol": 283.85}, "shifts": [{"from": "free AlMe2(OiPr)'s C bonded to 3 H and Al", "eV": {"r²SCAN": -1.18, "RPBE": -1.29, "PBEsol": -1.08}, "initial-state_part_in_r²SCAN_eV": 0.83, "final-state_part_in_r²SCAN_eV": -2.01}], "in_r²SCAN": {"bader_charge_without_and_with_the_hole_e": [-0.7, -1.36], "species'_gain_of_bader_electrons_with_the_hole": 0.81, "correction_for_the_hole's_images_already_included_eV": -0.13}}, {"line": "C 1s", "atom": "C6", "which_is": "C in C4H10AlO, bonded to 3 H and C", "atoms_like_it_with_itself": 1, "bond_lengths_ang": {"H": [1.09, 1.09, 1.1], "C": [1.51]}, "height_over_the_clean_face's_outermost_heavy_atom_ang": 3.7, "binding_energy_eV": {"r²SCAN": 285.21, "RPBE": 285.2, "PBEsol": 285.14}, "shifts": [{"from": "free AlMe2(OiPr)'s C bonded to 3 H and C", "eV": {"r²SCAN": -0.45, "RPBE": -0.61, "PBEsol": -0.44}, "initial-state_part_in_r²SCAN_eV": 1.53, "final-state_part_in_r²SCAN_eV": -1.98}], "in_r²SCAN": {"bader_charge_without_and_with_the_hole_e": [-0.05, -1.13], "species'_gain_of_bader_electrons_with_the_hole": 0.54, "correction_for_the_hole's_images_already_included_eV": -0.08}}, {"line": "C 1s", "atom": "C7", "which_is": "C in C4H10AlO, bonded to 3 H and C", "atoms_like_it_with_itself": 1, "bond_lengths_ang": {"H": [1.09, 1.1, 1.11], "C": [1.51]}, "height_over_the_clean_face's_outermost_heavy_atom_ang": 2.8, "binding_energy_eV": {"r²SCAN": 284.78, "RPBE": 284.76, "PBEsol": 284.73}, "shifts": [{"from": "free AlMe2(OiPr)'s C bonded to 3 H and C", "eV": {"r²SCAN": -0.88, "RPBE": -1.05, "PBEsol": -0.85}, "initial-state_part_in_r²SCAN_eV": 1.92, "final-state_part_in_r²SCAN_eV": -2.8}], "in_r²SCAN": {"bader_charge_without_and_with_the_hole_e": [-0.09, -1.16], "species'_gain_of_bader_electrons_with_the_hole": 0.52, "correction_for_the_hole's_images_already_included_eV": -0.02}}, {"line": "Mo 3d5/2", "atom": "Mo8", "which_is": "surface Mo bonded to 10 Mo, and to C of the species", "atoms_like_it_with_itself": 3, "bond_lengths_ang": {"Mo": "2.67 to 3.15", "species C": [2.42]}, "height_over_the_clean_face's_outermost_heavy_atom_ang": 0.0, "binding_energy_eV": {"r²SCAN": 227.75, "RPBE": 227.73, "PBEsol": 227.74}, "shifts": [{"from": "the substrate's own line", "eV": {"r²SCAN": -0.14, "RPBE": -0.16, "PBEsol": -0.16}, "initial-state_part_in_r²SCAN_eV": 0.0, "final-state_part_in_r²SCAN_eV": -0.14}], "in_r²SCAN": {"bader_charge_without_and_with_the_hole_e": [0.13, -0.31], "range_of_the_like_atoms'_initial-state_shifts_from_this_one_eV": [-0.06, 0.01], "correction_for_the_hole's_images_already_included_eV": 0.0}}, {"line": "Mo 3d5/2", "atom": "Mo9", "which_is": "surface Mo bonded to 10 Mo, and to Al of the species", "atoms_like_it_with_itself": 2, "bond_lengths_ang": {"Mo": "2.57 to 3.24", "species Al": [2.62]}, "height_over_the_clean_face's_outermost_heavy_atom_ang": -0.1, "binding_energy_eV": {"r²SCAN": 227.42, "RPBE": 227.43, "PBEsol": 227.43}, "shifts": [{"from": "the substrate's own line", "eV": {"r²SCAN": -0.48, "RPBE": -0.47, "PBEsol": -0.47}, "initial-state_part_in_r²SCAN_eV": -0.43, "final-state_part_in_r²SCAN_eV": -0.05}], "in_r²SCAN": {"bader_charge_without_and_with_the_hole_e": [-0.41, -0.87], "range_of_the_like_atoms'_initial-state_shifts_from_this_one_eV": [0.0, 0.32], "correction_for_the_hole's_images_already_included_eV": 0.0}}, {"line": "Mo 3d5/2", "atom": "Mo10", "which_is": "surface Mo bonded to 10 Mo, and to O of the species", "atoms_like_it_with_itself": 2, "bond_lengths_ang": {"Mo": "2.63 to 3.24", "species O": [2.3]}, "height_over_the_clean_face's_outermost_heavy_atom_ang": 0.1, "binding_energy_eV": {"r²SCAN": 227.83, "RPBE": 227.81, "PBEsol": 227.82}, "shifts": [{"from": "the substrate's own line", "eV": {"r²SCAN": -0.07, "RPBE": -0.08, "PBEsol": -0.08}, "initial-state_part_in_r²SCAN_eV": 0.04, "final-state_part_in_r²SCAN_eV": -0.11}], "in_r²SCAN": {"bader_charge_without_and_with_the_hole_e": [0.11, -0.33], "range_of_the_like_atoms'_initial-state_shifts_from_this_one_eV": [0.0, 0.09], "correction_for_the_hole's_images_already_included_eV": 0.0}}], "agreement_of_the_functionals": {"shifts_whose_sign_they_agree_on": 8, "shifts_whose_sign_they_disagree_on": 0, "other_shifts_within_0.1_eV_of_zero_in_one_or_more": 2, "their_mean_span": "0.16 eV, or 23% of the shifts' mean size"}, "clean_face's_top_atoms'_binding_energies_in_r²SCAN_eV": ["Mo bonded to 10 Mo, 0.0 Å deep: 227.71", "Mo bonded to 14 Mo, 2.1 Å deep: 228.03"], "structure": {"about": "In Å, with z along the outward normal. The atoms with lines are numbered, and the rest of the species and the slab's nearest atoms follow.", "cell_ang": [[10.891, 0.0, 0.0], [-3.63, 10.268, 0.0], [0.0, 0.0, 22.0]], "atoms": ["Al1 0.00 0.00 0.00", "O2 -1.86 -0.13 -0.19", "C3 -1.74 4.61 -0.39", "C4 -2.71 -0.35 0.97", "C5 0.48 -0.06 1.90", "C6 -3.14 0.99 1.52", "C7 -3.87 -1.24 0.62", "Mo8 -3.22 3.78 -2.12", "Mo9 0.45 1.29 -2.24", "Mo10 -1.39 -1.37 -2.07", "H -2.72 4.22 -0.01", "H -1.70 5.66 0.00", "H -0.98 4.06 0.20", "H 1.54 0.17 2.01", "H 0.31 -1.06 2.33", "H -0.08 0.66 2.51", "H -4.44 -1.55 1.50", "H -3.52 -2.17 0.13", "H -4.61 -0.70 -0.02", "H -2.08 -0.87 1.70", "H -2.27 1.61 1.75", "H -3.75 1.52 0.78", "H -3.73 0.86 2.43", "Mo -1.46 6.32 -2.11", "Mo -4.19 -1.39 -2.15", "Mo -0.49 3.75 -2.10", "Mo -2.36 1.17 -2.07", "Mo 1.32 2.51 -4.34", "Mo -0.59 -3.88 -2.16", "Mo -0.53 -0.09 -4.30", "Mo -2.33 5.05 -4.29", "Mo 3.12 1.18 -2.15", "Mo 1.28 -1.39 -2.12", "Mo -4.15 2.47 -4.30", "Mo -5.93 3.77 -2.15", "Mo -2.34 -2.65 -4.30", "Mo -3.23 -3.95 -2.17", "Mo -5.07 1.23 -2.18", "Mo -1.43 2.50 -4.28", "Mo 2.22 -0.08 -4.31", "Mo 2.20 3.78 -2.18", "Mo 0.39 -2.65 -4.29", "Mo -5.05 5.04 -4.29", "Mo -3.23 -0.08 -4.27", "Mo 3.97 -1.37 -2.17"]}, "run_times": ["the ground state of a slab in VASP, in PBEsol and then RPBE and then r²SCAN (84 atoms): 2,658 s on 16 vCPUs (Intel Xeon).", "a core hole of a slab in VASP, in PBEsol and then RPBE and then r²SCAN, 10 runs (84 atoms): 2,039 to 7,785 s each on 16 vCPUs (AMD EPYC, Intel Xeon)."]}